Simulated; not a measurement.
{"material": "HfO2 with C on 6.25% of the cation sites, stress-free", "wanted": "its permittivity, stiffness and piezoelectric constants", "series": ["HfO2 with 2 X on cation sites, in a cell of 32 formula units, stress-free: the element X changes", "Fluorite oxides with 2 C on cation sites, in a cell of 32 formula units, stress-free: the host changes", "HfO2 with n C on cation sites, in a cell of 32 formula units, stress-free: the number n changes"], "method": "Plane-wave PAW DFT in our DFT code, at 0 K, in a neutral periodic cell of 32 formula units, Hf30C2O64, with a smooth cutoff centred at 570 eV (510 in HSE06). Structures were searched with the learned potential PET-MAD, and relaxed on the forces of r²SCAN+rVV10. The cations are in one fixed quasi-random arrangement. The search for the tetragonal phase leans against forms in which Hf and Zr lose their eighth bond, so such a form can lie lower. The cell's edges are relaxed and its angles held, but for the monoclinic one. Values in r²SCAN, PBEsol, LDA and HSE06 are each relaxed again in that functional, on its own lattice. Gaps are between the last filled and the first empty level on four k-points that include Γ, after a search for lower electronic states. Optical permittivities and Born charges are by perturbation theory, on k-points that our DFT code refines. The ions' harmonic response, the stiffness and the Berry phases are by finite differences on the k-point (¼, ¼, ¼), and in HSE06 on those four points.", "definitions": "Permittivities are relative and at fixed strain, stiffnesses are at fixed field, and piezoelectric constants are the proper ones. All are those of one domain, with no part from moving walls, hopping defects or a change of phase. Axes 1, 2 and 3 are x, y and z, which lie along or near each cell's a, b and c. In the polar phase a is the long axis, and c points along the polarisation as counted from the fluorite structure. The tetragonal phase has a cell like the fluorite's, and its fourfold axis is that of its largest shift, which is usually a. d33f is along c, with the plane across it clamped. A mean is a third of the trace. The effective polar frequency is that at which one vibration with all the Born charges' strength would give the ions' part of the permittivity. The shifts are means along axis 3, for a field or a strain along it, and linearity is tested only there. Coordinations are Hoppe's effective ones.", "known_errors": ["Mean errors of r²SCAN+rVV10 against measurements at room temperature, with marks that were set beforehand: monoclinic and polar fluorites' static permittivity, 17% on 4 values (mark 25%); bulk yttria-stabilised zirconia's static permittivity, 21% on 4 values (mark 20%) and 44% on 1 change with doping, which misses; doped tetragonal and cubic films' static permittivity, 41% on 6 values (mark 25%), which misses; yttria-stabilised zirconia's optical permittivity, 9% on 1 value (mark 10%).", "For HfO2 and its alloys alone, the sizes were off by these amounts: static permittivity −31 to +145% (8 values).", "For ZrO2 and its alloys alone, the sizes were off by these amounts: static permittivity −11 to +27% (6 values); optical permittivity +9% (1 value).", "Laboratories differ by up to about half on these permittivities. Stiffnesses, piezoelectric constants, strained films and uncompensated vacancies weren't checked against measurements.", "Against denser k-meshes, in one or two doped cells, the semilocal permittivities, stiffnesses and e33 moved by 0.2% at most, and the shears' e by under 2%, but the one k-point splits tetragonal HfO2's two equal principal values by up to 6%.", "In 16 polar cells VASP, along our DFT code's patterns of shifts, differed on average by 2.9% in the ions' part of ε33, 3.7% in e33 and 0.6% in C33.", "In 3 doped hafnias, the standard deviation between two or three quasi-random arrangements was 0 to 2% in the monoclinic phase's mean static permittivity, 1 to 5% in the polar one's, 18 to 39% in the tetragonal one's and 7 to 43% in e33.", "In 5 doped zirconias, the standard deviation between two or three quasi-random arrangements was 0 to 1% in the monoclinic phase's mean static permittivity, 1 to 10% in the polar one's, 2 to 7% in the tetragonal one's and 3 to 32% in e33."], "doubts": ["Some of these results are doubtful; see the notes after them."], "phases": {"polar orthorhombic (Pca2₁)": {"mean_static_permittivity": {"r²SCAN+rVV10": 19.8, "r²SCAN": 20.5, "PBEsol": 21.0, "LDA": 19.9, "HSE06": 19.8}, "static_permittivity_11_22_33": {"r²SCAN+rVV10": [18.0, 20.0, 21.4], "r²SCAN": [18.5, 20.8, 22.1], "PBEsol": [19.1, 21.6, 22.3], "LDA": [18.2, 20.5, 21.0], "HSE06": [17.9, 20.0, 21.7]}, "mean_optical_permittivity": {"r²SCAN+rVV10": 4.59, "r²SCAN": 4.56, "PBEsol": 4.97, "LDA": 5.0, "HSE06": 4.28}, "e33_C_per_m2": {"r²SCAN+rVV10": -0.73, "r²SCAN": -0.66, "PBEsol": -0.69, "LDA": -0.8, "HSE06": -0.67}, "e31_C_per_m2": {"r²SCAN+rVV10": -1.28, "r²SCAN": -1.56, "PBEsol": -1.28, "LDA": -1.0, "HSE06": -1.61}, "e32_C_per_m2": {"r²SCAN+rVV10": -1.11, "r²SCAN": -1.16, "PBEsol": -1.08, "LDA": -1.01, "HSE06": -1.15}, "e15_C_per_m2": {"r²SCAN+rVV10": -0.2, "r²SCAN": -0.27, "PBEsol": -0.21, "LDA": -0.12, "HSE06": -0.3}, "e24_C_per_m2": {"r²SCAN+rVV10": 0.5, "r²SCAN": 0.47, "PBEsol": 0.52, "LDA": 0.56, "HSE06": 0.4}, "d33_pm_per_V": {"r²SCAN+rVV10": -0.5, "r²SCAN": -0.1, "PBEsol": -0.4, "LDA": -0.9, "HSE06": -0.1}, "d31_pm_per_V": {"r²SCAN+rVV10": -2.7, "r²SCAN": -3.9, "PBEsol": -2.9, "LDA": -1.6, "HSE06": -4.2}, "d32_pm_per_V": {"r²SCAN+rVV10": -1.8, "r²SCAN": -1.8, "PBEsol": -1.9, "LDA": -1.7, "HSE06": -1.7}, "d15_pm_per_V": {"r²SCAN+rVV10": -2.5, "r²SCAN": -3.6, "PBEsol": -2.7, "LDA": -1.5, "HSE06": -4.1}, "d24_pm_per_V": {"r²SCAN+rVV10": 6.0, "r²SCAN": 5.8, "PBEsol": 6.8, "LDA": 6.9, "HSE06": 4.8}, "d33f_pm_per_V": {"r²SCAN+rVV10": -1.87, "r²SCAN": -1.71, "PBEsol": -1.86, "LDA": -2.04, "HSE06": -1.74}, "C11_C22_C33_GPa": {"r²SCAN+rVV10": [369, 378, 391], "r²SCAN": [345, 373, 387], "PBEsol": [350, 358, 372], "LDA": [387, 378, 392], "HSE06": [335, 375, 387]}, "C23_C13_C12_GPa": {"r²SCAN+rVV10": [129, 117, 136], "r²SCAN": [125, 107, 126], "PBEsol": [124, 114, 130], "LDA": [134, 131, 148], "HSE06": [123, 101, 120]}, "C44_C55_C66_GPa": {"r²SCAN+rVV10": [82, 82, 116], "r²SCAN": [81, 76, 111], "PBEsol": [76, 76, 109], "LDA": [81, 84, 117], "HSE06": [82, 73, 110]}, "Hill_bulk_and_shear_moduli_GPa": {"r²SCAN+rVV10": [211, 104], "r²SCAN": [202, 101], "PBEsol": [202, 98], "LDA": [220, 104], "HSE06": [198, 101]}, "gap_eV": {"r²SCAN+rVV10": 4.44, "r²SCAN": 4.49, "PBEsol": 3.87, "LDA": 3.79, "HSE06": 5.7}, "lattice_constants_A": {"r²SCAN+rVV10": [5.225, 5.029, 5.045], "r²SCAN": [5.242, 5.042, 5.059], "PBEsol": [5.223, 5.03, 5.044], "LDA": [5.174, 4.988, 4.999], "HSE06": [5.243, 5.048, 5.062]}, "what_explains_them_in_r²SCAN+rVV10": {"volume_per_cation_site_A3": 33.14, "density_g_per_cm3": 10.025, "by_element": {"C": {"coordination": 3.0, "bond_A": 1.289, "bader_charge_e": 2.36, "mean_born_charge_e": 2.55, "shift_against_O_pm_per_MV_per_cm": -0.36, "shift_against_O_pm_per_percent_of_strain": -0.28}, "Hf": {"coordination": 6.6, "bond_A": 2.126, "bader_charge_e": 2.73, "mean_born_charge_e": 5.16, "shift_against_O_pm_per_MV_per_cm": 0.73, "shift_against_O_pm_per_percent_of_strain": -0.65}, "O": {"coordination": 3.1, "bond_A": 2.043, "bader_charge_e": -1.35, "mean_born_charge_e": -2.5}}, "largest_shear_stress_that_the_held_shape_leaves_GPa": 0.8, "anions'_mean_polar_shift_A": 0.262, "effective_polar_frequency_per_cm": 319, "ions'_part_of_the_permittivity_33": {"linear": 16.8, "between fields of ±1 MV/cm": 16.8}, "with_the_ions_clamped": {"e33_C_per_m2": 0.55, "C33_GPa": 470}, "ions'_part_of_e33_C_per_m2": {"linear": -1.28, "between strains of ±0.5%": -1.28}}}, "tetragonal (P4₂/nmc)": {"mean_static_permittivity": {"r²SCAN+rVV10": 29.9, "r²SCAN": 30.3, "PBEsol": 33.8, "LDA": 26.6, "HSE06": 29.3}, "static_permittivity's_principal_values": {"r²SCAN+rVV10": [21.6, 32.6, 35.5], "r²SCAN": [22.2, 33.8, 34.8], "PBEsol": [23.0, 35.5, 43.0], "LDA": [21.7, 26.2, 31.8], "HSE06": [21.4, 31.6, 34.9]}, "mean_optical_permittivity": {"r²SCAN+rVV10": 4.61, "r²SCAN": 4.58, "PBEsol": 5.0, "LDA": 5.03, "HSE06": 4.3}, "gap_eV": {"r²SCAN+rVV10": 4.57, "r²SCAN": 4.62, "PBEsol": 4.02, "LDA": 4.0, "HSE06": 5.81}, "lattice_constants_A": {"r²SCAN+rVV10": [5.182, 5.043, 5.08], "r²SCAN": [5.206, 5.058, 5.09], "PBEsol": [5.174, 5.044, 5.083], "LDA": [5.104, 4.998, 5.052], "HSE06": [5.203, 5.062, 5.094]}, "share_of_Hf_and_Zr_with_eight_bonds_of_those_that_vacancies_allow": {"r²SCAN+rVV10": 0.3, "r²SCAN": 0.23, "PBEsol": 0.3, "LDA": 0.33, "HSE06": 0.27}, "no_value": {"r²SCAN+rVV10": "It's unstable against some strain, so nothing that rests on its stiffness is given."}, "what_explains_them_in_r²SCAN+rVV10": {"volume_per_cation_site_A3": 33.19, "density_g_per_cm3": 10.01, "by_element": {"C": {"coordination": 3.0, "bond_A": 1.291, "bader_charge_e": 2.36, "mean_born_charge_e": 2.66, "shift_against_O_pm_per_MV_per_cm": 0.86}, "Hf": {"coordination": 6.4, "bond_A": 2.12, "bader_charge_e": 2.74, "mean_born_charge_e": 5.22, "shift_against_O_pm_per_MV_per_cm": 1.2}, "O": {"coordination": 3.1, "bond_A": 2.042, "bader_charge_e": -1.36, "mean_born_charge_e": -2.53}}, "largest_shear_stress_that_the_held_shape_leaves_GPa": 0.7, "anions'_mean_tetragonal_shift_along_a_b_c_A": [0.31, 0.04, 0.06], "effective_polar_frequency_per_cm": 250, "ions'_part_of_the_permittivity_33": {"linear": 29.9, "between fields of ±1 MV/cm": 29.5}}}, "monoclinic (P2₁/c)": {"mean_static_permittivity": {"r²SCAN+rVV10": 16.2, "r²SCAN": 16.6, "PBEsol": 17.1, "LDA": 16.3, "HSE06": 16.0}, "static_permittivity's_principal_values": {"r²SCAN+rVV10": [14.2, 16.8, 17.5], "r²SCAN": [14.5, 17.2, 17.9], "PBEsol": [15.0, 17.8, 18.5], "LDA": [14.3, 16.9, 17.6], "HSE06": [14.2, 16.6, 17.2]}, "mean_optical_permittivity": {"r²SCAN+rVV10": 4.42, "r²SCAN": 4.4, "PBEsol": 4.78, "LDA": 4.81, "HSE06": 4.13}, "Hill_bulk_and_shear_moduli_GPa": {"r²SCAN+rVV10": [209, 96]}, "gap_eV": {"r²SCAN+rVV10": 4.59, "r²SCAN": 4.63, "PBEsol": 4.02, "LDA": 3.94, "HSE06": 5.82}, "lattice_constants_A": {"r²SCAN+rVV10": [5.291, 5.126, 5.137], "r²SCAN": [5.306, 5.143, 5.148], "PBEsol": [5.289, 5.128, 5.14], "LDA": [5.242, 5.082, 5.098], "HSE06": [5.309, 5.155, 5.147]}, "what_explains_them_in_r²SCAN+rVV10": {"angles_deg": [90.0, 90.0, 99.4], "volume_per_cation_site_A3": 34.36, "density_g_per_cm3": 9.669, "by_element": {"C": {"coordination": 3.0, "bond_A": 1.284, "bader_charge_e": 2.39, "mean_born_charge_e": 2.67, "shift_against_O_pm_per_MV_per_cm": -0.1}, "Hf": {"coordination": 6.6, "bond_A": 2.123, "bader_charge_e": 2.72, "mean_born_charge_e": 5.09, "shift_against_O_pm_per_MV_per_cm": 0.5}, "O": {"coordination": 3.1, "bond_A": 2.041, "bader_charge_e": -1.35, "mean_born_charge_e": -2.47}}, "largest_shear_stress_that_the_held_shape_leaves_GPa": 0.2, "effective_polar_frequency_per_cm": 358, "ions'_part_of_the_permittivity_33": {"linear": 12.3, "between fields of ±1 MV/cm": 12.4}}}}, "changes": {"from": "HfO2, stress-free", "the polar phase's mean static permittivity": {"r²SCAN+rVV10": -1.1, "r²SCAN": -1.1, "PBEsol": -1.3, "LDA": -1.2, "HSE06": -1.0, "methods_agree_on_the_sign": "yes"}, "the polar phase's e33, in C/m²": {"r²SCAN+rVV10": 0.67, "r²SCAN": 0.61, "PBEsol": 0.65, "LDA": 0.67, "HSE06": 0.63, "methods_agree_on_the_sign": "yes"}, "the polar phase's d33 with its plane clamped, in pm/V": {"r²SCAN+rVV10": 1.55, "r²SCAN": 1.39, "PBEsol": 1.56, "LDA": 1.6, "HSE06": 1.37, "methods_agree_on_the_sign": "yes"}, "the tetragonal phase's mean static permittivity": {"r²SCAN+rVV10": -49.7, "r²SCAN": -91.8, "PBEsol": -51.6, "LDA": -29.6, "HSE06": -52.0, "methods_agree_on_the_sign": "yes"}, "the monoclinic phase's mean static permittivity": {"r²SCAN+rVV10": -1.1, "r²SCAN": -1.0, "PBEsol": -1.1, "LDA": -1.2, "HSE06": -1.0, "methods_agree_on_the_sign": "yes"}}, "r²SCAN+rVV10_structure_of_the_polar_phase": {"cell_A": [[10.45, 0.0, 0.0], [0.0, 10.059, 0.0], [0.0, 0.0, 10.089]], "fractional_positions": {"C": "0.9435 0.0975 0.9871; 0.8066 0.5991 0.7398", "Hf": "0.9837 0.9856 0.5017; 0.0259 0.7692 0.7576; 0.0158 0.7526 0.2448; 0.9792 0.4712 0.0031; 0.9890 0.4841 0.5040; 0.0138 0.2616 0.7451; 0.0111 0.2526 0.2602; 0.7652 0.9748 0.7562; 0.7670 0.9804 0.2517; 0.7442 0.7538 0.0088; 0.7301 0.7566 0.4961; 0.7652 0.4833 0.2528; 0.7236 0.2661 0.9889; 0.7358 0.2570 0.5117; 0.4870 0.9815 0.9989; 0.4818 0.9849 0.4987; 0.5109 0.7487 0.7439; 0.5143 0.7479 0.2480; 0.4826 0.4837 0.0036; 0.4862 0.4792 0.5033; 0.5177 0.2530 0.7463; 0.5207 0.2484 0.2522; 0.2669 0.9842 0.7563; 0.2647 0.9796 0.2496; 0.2314 0.7535 0.0008; 0.2304 0.7481 0.4995; 0.2658 0.4856 0.7507; 0.2668 0.4808 0.2484; 0.2375 0.2481 0.9918; 0.2356 0.2480 0.5002", "O": "0.8644 0.8345 0.8690; 0.8852 0.8511 0.6261; 0.8628 0.8562 0.3815; 0.8698 0.8338 0.1382; 0.9142 0.5808 0.8021; 0.8113 0.5944 0.6110; 0.9236 0.5905 0.3380; 0.8163 0.5745 0.0684; 0.8804 0.3300 0.8847; 0.8902 0.3507 0.6181; 0.8673 0.3501 0.3774; 0.8797 0.3440 0.1322; 0.9422 0.0823 0.8598; 0.8263 0.0906 0.5935; 0.9313 0.0829 0.3210; 0.8353 0.0822 0.0497; 0.6183 0.8709 0.8743; 0.6356 0.8858 0.6260; 0.6166 0.8865 0.3744; 0.6345 0.8915 0.1235; 0.7067 0.6351 0.8014; 0.5645 0.6558 0.5628; 0.6823 0.6529 0.3219; 0.5700 0.6534 0.0664; 0.6022 0.3754 0.8824; 0.6236 0.3821 0.6214; 0.6201 0.3878 0.3751; 0.6297 0.3909 0.1280; 0.6831 0.1444 0.8248; 0.5711 0.1449 0.5717; 0.6872 0.1512 0.3246; 0.5762 0.1467 0.0767; 0.3719 0.8430 0.8752; 0.3825 0.8476 0.6262; 0.3655 0.8431 0.3742; 0.3887 0.8493 0.1236; 0.4382 0.5811 0.8191; 0.3184 0.5829 0.5726; 0.4335 0.5782 0.3150; 0.3143 0.5795 0.0709; 0.3614 0.3501 0.8751; 0.3788 0.3440 0.6256; 0.3679 0.3462 0.3753; 0.3835 0.3418 0.1242; 0.4340 0.0822 0.8229; 0.3165 0.0797 0.5674; 0.4337 0.0806 0.3200; 0.3119 0.0794 0.0661; 0.1314 0.8882 0.8748; 0.1323 0.8911 0.6264; 0.1142 0.8852 0.3785; 0.1446 0.8689 0.1370; 0.1750 0.6474 0.8239; 0.0655 0.6539 0.5777; 0.1797 0.6437 0.3265; 0.0635 0.6421 0.0717; 0.1154 0.3927 0.8721; 0.1352 0.3878 0.6254; 0.1155 0.3865 0.3772; 0.1290 0.3697 0.1232; 0.1839 0.1584 0.8126; 0.0684 0.1536 0.5675; 0.1807 0.1516 0.3134; 0.0409 0.1395 0.0507"}}, "notes_on_the_results": {"doubts": ["In every method the tetragonal cell has distorted with the cell's own period, and only 23 to 33% of the Hf and Zr that could have eight bonds keep them. That can halve its permittivity.", "In r²SCAN+rVV10 the tetragonal cell would deform if it were wholly free, so its permittivity is only that of a held cell. The other methods weren't tested for that."]}, "run_times": ["one phase's search with PET-MAD, and its r²SCAN+rVV10 relaxations in our DFT code, 6 runs (96 atoms): 242 to 733 s each on 8 vCPUs (AMD EPYC).", "r²SCAN+rVV10 relaxations and responses to fields and strains, for 3 phases, in our DFT code (96 atoms): 3,539 s on 16 vCPUs (AMD EPYC).", "the phases relaxed again in r²SCAN, in our DFT code, with steps from PET-MAD (96 atoms): 254 s on 8 vCPUs (AMD EPYC).", "r²SCAN relaxations and responses to fields and strains, for 3 phases, in our DFT code (96 atoms): 2,812 s on 16 vCPUs (AMD EPYC).", "the phases relaxed again in PBEsol, in our DFT code, with steps from PET-MAD (96 atoms): 264 s on 8 vCPUs (AMD EPYC).", "PBEsol relaxations and responses to fields and strains, for 3 phases, in our DFT code (96 atoms): 1,618 s on 16 vCPUs (AMD EPYC).", "the phases relaxed again in LDA, in our DFT code, with steps from PET-MAD (96 atoms): 232 s on 8 vCPUs (AMD EPYC).", "LDA relaxations and responses to fields and strains, for 3 phases, in our DFT code (96 atoms): 1,596 s on 16 vCPUs (AMD EPYC).", "HSE06 relaxations and responses to fields and strains, for 3 phases, in our DFT code (96 atoms): 493 s on one H200."]}